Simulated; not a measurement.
{"material": "Pb(111) on HfSiO₄(100) (zircon structure)", "family": "metal films on oxides and halides", "design": {"metal": "Pb(111)", "substrate": "HfSiO4(100)"}, "interface": "Pb(111) on HfSiO₄(100) (zircon structure)", "metal_structure": "fcc", "model": "A clean film on a clean face, at 0 K. It is strained to a common cell with at least six of its atoms to a layer, and never to a smaller one or a multiple of that, even where the two lattices match, so it usually meets the face at many different sites. The work of adhesion is the work to part them, or twice the metal's surface energy if that is less. The contact angle follows from it by the Young–Dupré equation.", "method": "r²SCAN+rVV10 with PAW at 450 eV, in the DFT code. The learned potential PET-MAD searched for the face's reconstruction and the film's placing, and DFT relaxed the lowest that it found, with the ceramic's lower half held and the film's outer layers rigid. There is no dipole correction. Each material's crystal and surface energy, and an insulator's band edges, were calculated once beforehand, and aren't among this design's timed runs.", "check_against_measurements": {"summary": "The work of adhesion was compared with published wetting, mostly read at second hand (Harding 1970, Ogino 1973, Li 1992, Gladkikh 2015, and others). Nearly all is of liquid drops, whose works were divided by 0.78, the median ratio of the liquids' measured tensions to the calculated surface energies. On 46 pairs, changes were 0.73 J/m² off, against 0.84 for predicting none, but changes of substrate alone were no better than predicting none, and Fe, Co and Ni on silica came out about 1 J/m² too low. So the least change is supported only for a change of metal. A single contact angle, fitted to all pairs, does better, at 0.60. Pairs that reacted in the laboratory were left out, though some are allowed here, such as Ti on MgO. The angle was not scored, and the height and the barrier are unchecked. Three pairs that were found later, on Y₂O₃ and BaTiO₃, were missed by 0.4 to 0.6 J/m², and leave those figures nearly as they are. Only 16 of the listed crystals were compared, so the rest are unchecked, as are films of Sb, Bi and compounds.", "properties": {"work of adhesion": {"bar": "missed, with an error in a change of 0.73 J/m² where at most 0.45 was allowed, and 73% of signs right where 80% were needed", "least_change_taken_as_resolved": "0.8 J/m²"}}, "failed": {"a work of adhesion's change between two substrates": "an error in a change of 0.68 J/m², against a bar of 0.45 and 0.60 for predicting no change"}}, "known_limit": "The work to part is the strained film's, while the metal's surface energy is the unstrained one. The contact angle, the cap on the work of adhesion and any interface energy therefore mix the two, and may be biased where the strain changes the film's area by over 5%, as it does in this cell. The size of that bias wasn't calculated.", "warnings": ["To fit the cell, the film is strained by over 7% in one direction, far more than a thick film would hold. The work to part is that strained film's, while the metal's surface energy, which sets the contact angle and caps the work of adhesion, is the unstrained one."], "work_of_adhesion_J_per_m2": 0.43, "work_to_part_J_per_m2": 0.43, "work_to_part_before_sides_relax_J_per_m2": 0.48, "work_to_part_by_PET_MAD_J_per_m2": 0.2, "given_back_as_sides_relax_J_per_m2": {"film": 0.01, "ceramic": 0.04}, "contact_angle_degrees": 94, "metal_surface_energy_J_per_m2": 0.47, "ceramic_surface_energy_mean_of_both_faces_J_per_m2": 1.37, "first_layer_above_highest_ceramic_atom_angstrom": 2.41, "first_layer_to_nearest_ceramic_atom": {"Pb–O": {"least_angstrom": 2.77, "mean_angstrom": 3.23, "film_atoms": 10, "film_atoms_near_the_least": 5, "near_means_within_angstrom": 0.35}, "Pb–Hf": {"least_angstrom": 3.96, "mean_angstrom": 4.12, "film_atoms": 10, "film_atoms_near_the_least": 7, "near_means_within_angstrom": 0.35}, "Pb–Si": {"least_angstrom": 3.86, "mean_angstrom": 4.07, "film_atoms": 10, "film_atoms_near_the_least": 8, "near_means_within_angstrom": 0.35}}, "in_the_top_angstrom_of_a_cell_of_the_bare_face": "2 O", "area_angstrom2": 117.5, "film_principal_strains": [0.0823, 0.0216], "angle_as_laid_between_film_shortest_in_plane_bond_and_face_shortest_repeat_degrees": 0.0, "k_mesh": [4, 2, 1], "electron_barrier_with_HSE06_edges_eV": 2.22, "ceramic_HSE06_gap_on_its_mesh_eV": 7.3, "barrier_range_over_the_middle_atoms_eV": 0.4, "barrier_definition": "The bulk's HSE06 conduction edge, lined up on the electrostatic potential at the slab's middle atoms, less the slab's r²SCAN+rVV10 Fermi level. The range is the span of those atoms' line-ups. That span is between single sites of a thin, relaxed slab, and isn't the mean's error. In 173 test designs the innermost atoms alone moved the mean by at most about 0.25 eV.", "bulk_HSE06_and_r2SCAN_edges_seconds_on_16_CPUs": 36, "structure_relaxed_by_PET_MAD": {"cell_angstrom": [[0.0, 6.567, 0.0], [-17.892, 0.0, 0.0], [0.0, 0.0, 31.041]], "elements": ["O", "O", "O", "O", "O", "O", "Hf", "Hf", "Hf", "Si", "Si", "Si", "O", "O", "O", "O", "O", "O", "Hf", "Hf", "Hf", "Si", "Si", "Si", "O", "O", "O", "O", "O", "O", "O", "O", "O", "O", "O", "O", "O", "O", "O", "O", "O", "O", "Hf", "Hf", "Hf", "Si", "Si", "Si", "O", "O", "O", "O", "O", "O", "Hf", "Hf", "Hf", "Si", "Si", "Si", "O", "O", "O", "O", "O", "O", "O", "O", "O", "O", "O", "O", "O", "O", "O", "O", "O", "O", "Hf", "Hf", "Hf", "O", "O", "O", "Si", "Si", "Si", "O", "O", "O", "Hf", "Hf", "Hf", "Si", "Si", "Si", "O", "O", "O", "O", "O", "O", "O", "O", "O", "O", "O", "O", "Pb", "Pb", "Pb", "Pb", "Pb", "Pb", "Pb", "Pb", "Pb", "Pb", "Pb", "Pb", "Pb", "Pb", "Pb", "Pb", "Pb", "Pb", "Pb", "Pb", "Pb", "Pb", "Pb", "Pb", "Pb", "Pb", "Pb", "Pb", "Pb", "Pb", "Pb", "Pb", "Pb", "Pb", "Pb", "Pb", "Pb", "Pb", "Pb", "Pb"], "positions_angstrom": [[-9.448, 1.641, 5.5], [-3.484, 1.641, 5.5], [-15.412, 1.641, 5.5], [-8.445, 4.925, 5.5], [-2.481, 4.925, 5.5], [-14.409, 4.925, 5.5], [-6.773, 4.925, 6.723], [-0.808, 4.925, 6.723], [-12.737, 4.925, 6.723], [-8.239, 1.642, 6.557], [-2.275, 1.642, 6.557], [-14.203, 1.642, 6.557], [-7.09, 2.825, 6.553], [-1.126, 2.825, 6.553], [-13.055, 2.825, 6.553], [-7.09, 0.458, 6.553], [-1.126, 0.458, 6.553], [-13.055, 0.458, 6.553], [-11.121, 1.642, 6.723], [-5.156, 1.642, 6.723], [-17.085, 1.642, 6.723], [-9.654, 4.925, 6.557], [-3.69, 4.925, 6.557], [-15.618, 4.925, 6.557], [-10.803, 6.108, 6.553], [-4.838, 6.108, 6.553], [-16.767, 6.108, 6.553], [-10.803, 3.742, 6.553], [-4.839, 3.742, 6.553], [-16.767, 3.742, 6.553], [-9.224, 1.642, 7.901], [-3.259, 1.642, 7.901], [-15.188, 1.642, 7.901], [-8.669, 4.925, 7.901], [-2.705, 4.925, 7.901], [-14.633, 4.925, 7.901], [-6.311, 4.925, 8.747], [-0.346, 4.925, 8.747], [-12.275, 4.925, 8.747], [-11.582, 1.642, 8.747], [-5.618, 1.642, 8.747], [-17.546, 1.642, 8.747], [-9.692, 1.642, 9.956], [-3.728, 1.642, 9.956], [-15.656, 1.642, 9.956], [-11.183, 4.925, 9.956], [-5.218, 4.925, 9.956], [-17.147, 4.925, 9.956], [-10.108, 6.139, 9.956], [-4.144, 6.139, 9.956], [-16.073, 6.139, 9.956], [-10.108, 3.711, 9.956], [-4.144, 3.711, 9.956], [-16.073, 3.711, 9.956], [-8.201, 4.925, 9.956], [-2.236, 4.925, 9.956], [-14.165, 4.925, 9.956], [-6.71, 1.642, 9.956], [-0.745, 1.642, 9.956], [-12.674, 1.642, 9.956], [-7.784, 2.856, 9.956], [-1.82, 2.856, 9.956], [-13.748, 2.856, 9.956], [-7.784, 0.427, 9.956], [-1.82, 0.427, 9.956], [-13.748, 0.427, 9.956], [-6.293, 4.925, 11.191], [-0.331, 4.927, 11.19], [-12.257, 4.93, 11.19], [-11.597, 1.643, 11.19], [-5.635, 1.64, 11.191], [-17.563, 1.645, 11.191], [-9.236, 1.642, 12.057], [-3.274, 1.642, 12.059], [-15.2, 1.64, 12.054], [-8.654, 4.929, 12.06], [-2.693, 4.929, 12.058], [-14.62, 4.927, 12.057], [-6.761, 4.922, 13.189], [-0.8, 4.928, 13.191], [-12.732, 4.925, 13.191], [-7.092, 2.829, 13.389], [-1.137, 2.837, 13.389], [-13.061, 2.834, 13.376], [-8.239, 1.642, 13.374], [-2.27, 1.641, 13.371], [-14.201, 1.644, 13.371], [-7.1, 0.449, 13.387], [-1.127, 0.456, 13.386], [-13.057, 0.456, 13.392], [-11.127, 1.646, 13.19], [-5.167, 1.64, 13.188], [-17.088, 1.642, 13.191], [-9.656, 4.924, 13.374], [-3.687, 4.925, 13.379], [-15.618, 4.926, 13.376], [-10.79, 6.119, 13.392], [-4.835, 6.111, 13.396], [-16.76, 6.115, 13.383], [-10.8, 3.739, 13.386], [-4.827, 3.732, 13.386], [-16.761, 3.737, 13.391], [-9.416, 1.661, 14.476], [-3.45, 1.627, 14.475], [-15.38, 1.642, 14.47], [-8.477, 4.906, 14.478], [-2.509, 4.942, 14.478], [-14.437, 4.928, 14.474], [-8.809, 10.069, 16.962], [-6.924, 6.72, 17.22], [-12.302, 10.025, 17.234], [-10.593, 6.627, 17.197], [-15.866, 9.904, 17.128], [-14.217, 6.645, 17.106], [-19.516, 9.935, 17.174], [-17.762, 6.811, 17.242], [-23.172, 9.977, 17.218], [-21.254, 6.827, 16.976], [-8.755, 5.527, 19.762], [-7.054, 8.836, 19.775], [-12.41, 5.554, 19.794], [-10.546, 8.776, 19.749], [-15.984, 5.503, 19.75], [-14.118, 8.789, 19.759], [-19.549, 5.505, 19.737], [-17.706, 8.874, 19.806], [-23.047, 5.541, 19.765], [-21.345, 8.82, 19.765], [-8.775, 7.574, 22.681], [-6.986, 4.29, 22.681], [-12.353, 7.574, 22.681], [-10.564, 4.29, 22.681], [-15.932, 7.574, 22.681], [-14.142, 4.29, 22.681], [-19.51, 7.574, 22.681], [-17.721, 4.29, 22.681], [-23.089, 7.574, 22.681], [-21.299, 4.29, 22.681], [-8.775, 9.763, 25.542], [-6.986, 6.479, 25.542], [-12.353, 9.763, 25.542], [-10.564, 6.479, 25.542], [-15.932, 9.763, 25.542], [-14.142, 6.479, 25.542], [-19.51, 9.763, 25.542], [-17.721, 6.479, 25.542], [-23.089, 9.763, 25.542], [-21.3, 6.479, 25.542]]}, "structure_relaxed_by_DFT": {"cell_angstrom": [[0.0, 6.567, 0.0], [-17.892, 0.0, 0.0], [0.0, 0.0, 31.041]], "elements": ["O", "O", "O", "O", "O", "O", "Hf", "Hf", "Hf", "Si", "Si", "Si", "O", "O", "O", "O", "O", "O", "Hf", "Hf", "Hf", "Si", "Si", "Si", "O", "O", "O", "O", "O", "O", "O", "O", "O", "O", "O", "O", "O", "O", "O", "O", "O", "O", "Hf", "Hf", "Hf", "Si", "Si", "Si", "O", "O", "O", "O", "O", "O", "Hf", "Hf", "Hf", "Si", "Si", "Si", "O", "O", "O", "O", "O", "O", "O", "O", "O", "O", "O", "O", "O", "O", "O", "O", "O", "O", "Hf", "Hf", "Hf", "O", "O", "O", "Si", "Si", "Si", "O", "O", "O", "Hf", "Hf", "Hf", "Si", "Si", "Si", "O", "O", "O", "O", "O", "O", "O", "O", "O", "O", "O", "O", "Pb", "Pb", "Pb", "Pb", "Pb", "Pb", "Pb", "Pb", "Pb", "Pb", "Pb", "Pb", "Pb", "Pb", "Pb", "Pb", "Pb", "Pb", "Pb", "Pb", "Pb", "Pb", "Pb", "Pb", "Pb", "Pb", "Pb", "Pb", "Pb", "Pb", "Pb", "Pb", "Pb", "Pb", "Pb", "Pb", "Pb", "Pb", "Pb", "Pb"], "positions_angstrom": [[-9.448, 1.641, 5.5], [-3.484, 1.641, 5.5], [-15.412, 1.641, 5.5], [-8.445, 4.925, 5.5], [-2.481, 4.925, 5.5], [-14.409, 4.925, 5.5], [-6.773, 4.925, 6.723], [-0.808, 4.925, 6.723], [-12.737, 4.925, 6.723], [-8.239, 1.642, 6.557], [-2.275, 1.642, 6.557], [-14.203, 1.642, 6.557], [-7.09, 2.825, 6.553], [-1.126, 2.825, 6.553], [-13.055, 2.825, 6.553], [-7.09, 0.458, 6.553], [-1.126, 0.458, 6.553], [-13.055, 0.458, 6.553], [-11.121, 1.642, 6.723], [-5.156, 1.642, 6.723], [-17.085, 1.642, 6.723], [-9.654, 4.925, 6.557], [-3.69, 4.925, 6.557], [-15.618, 4.925, 6.557], [-10.803, 6.108, 6.553], [-4.838, 6.108, 6.553], [-16.767, 6.108, 6.553], [-10.803, 3.742, 6.553], [-4.839, 3.742, 6.553], [-16.767, 3.742, 6.553], [-9.224, 1.642, 7.901], [-3.259, 1.642, 7.901], [-15.188, 1.642, 7.901], [-8.669, 4.925, 7.901], [-2.705, 4.925, 7.901], [-14.633, 4.925, 7.901], [-6.311, 4.925, 8.747], [-0.346, 4.925, 8.747], [-12.275, 4.925, 8.747], [-11.582, 1.642, 8.747], [-5.618, 1.642, 8.747], [-17.546, 1.642, 8.747], [-9.692, 1.642, 9.956], [-3.728, 1.642, 9.956], [-15.656, 1.642, 9.956], [-11.183, 4.925, 9.956], [-5.218, 4.925, 9.956], [-17.147, 4.925, 9.956], [-10.108, 6.139, 9.956], [-4.144, 6.139, 9.956], [-16.073, 6.139, 9.956], [-10.108, 3.711, 9.956], [-4.144, 3.711, 9.956], [-16.073, 3.711, 9.956], [-8.201, 4.925, 9.956], [-2.236, 4.925, 9.956], [-14.165, 4.925, 9.956], [-6.71, 1.642, 9.956], [-0.745, 1.642, 9.956], [-12.674, 1.642, 9.956], [-7.784, 2.856, 9.956], [-1.82, 2.856, 9.956], [-13.748, 2.856, 9.956], [-7.784, 0.427, 9.956], [-1.82, 0.427, 9.956], [-13.748, 0.427, 9.956], [-6.303, 4.927, 11.171], [-0.341, 4.926, 11.169], [-12.272, 4.93, 11.167], [-11.586, 1.644, 11.169], [-5.624, 1.643, 11.17], [-17.551, 1.646, 11.168], [-9.242, 1.65, 12.012], [-3.278, 1.649, 12.001], [-15.206, 1.647, 12.002], [-8.65, 4.933, 12.002], [-2.687, 4.935, 12.011], [-14.618, 4.931, 12.01], [-6.748, 4.932, 13.207], [-0.789, 4.942, 13.204], [-12.719, 4.938, 13.202], [-7.096, 2.841, 13.315], [-1.137, 2.847, 13.305], [-13.068, 2.848, 13.291], [-8.233, 1.653, 13.32], [-2.263, 1.652, 13.3], [-14.193, 1.656, 13.304], [-7.107, 0.457, 13.305], [-1.132, 0.464, 13.293], [-13.062, 0.464, 13.313], [-11.137, 1.659, 13.208], [-5.179, 1.65, 13.207], [-17.102, 1.651, 13.202], [-9.666, 4.936, 13.3], [-3.694, 4.936, 13.321], [-15.623, 4.939, 13.321], [-10.791, 6.132, 13.302], [-4.831, 6.124, 13.322], [-16.756, 6.128, 13.305], [-10.798, 3.749, 13.296], [-4.82, 3.741, 13.303], [-16.756, 3.747, 13.327], [-9.404, 1.676, 14.424], [-3.435, 1.647, 14.403], [-15.368, 1.657, 14.404], [-8.496, 4.926, 14.405], [-2.518, 4.957, 14.422], [-14.446, 4.95, 14.421], [-8.822, 10.186, 16.827], [-6.719, 6.591, 16.801], [-12.271, 9.851, 16.809], [-10.787, 6.55, 16.805], [-15.917, 9.902, 16.86], [-14.221, 6.747, 16.879], [-19.375, 9.834, 16.818], [-17.73, 6.712, 16.845], [-23.313, 9.886, 16.799], [-21.199, 6.876, 16.864], [-8.774, 5.652, 19.474], [-7.047, 8.716, 19.419], [-12.413, 5.414, 19.437], [-10.532, 8.679, 19.404], [-15.926, 5.488, 19.5], [-14.119, 8.844, 19.522], [-19.517, 5.399, 19.427], [-17.696, 8.743, 19.473], [-23.036, 5.431, 19.436], [-21.338, 8.899, 19.494], [-8.776, 7.526, 22.249], [-6.987, 4.243, 22.249], [-12.355, 7.526, 22.249], [-10.566, 4.243, 22.249], [-15.934, 7.526, 22.249], [-14.144, 4.243, 22.249], [-19.512, 7.526, 22.249], [-17.723, 4.243, 22.249], [-23.09, 7.526, 22.249], [-21.301, 4.243, 22.249], [-8.777, 9.715, 25.109], [-6.987, 6.432, 25.109], [-12.355, 9.715, 25.109], [-10.566, 6.432, 25.109], [-15.934, 9.715, 25.109], [-14.144, 6.432, 25.109], [-19.512, 9.715, 25.109], [-17.723, 6.432, 25.109], [-23.09, 9.715, 25.109], [-21.301, 6.432, 25.109]]}, "run_times": ["search of a film's placings with PET-MAD (148 atoms): 112 s on 16 vCPUs (AMD EPYC).", "r²SCAN+rVV10 relaxation of a slab, 5 runs (40 to 148 atoms): 72 to 790 s each on 16 vCPUs (AMD EPYC, Intel Xeon).", "r²SCAN+rVV10 levels of a slab (148 atoms): 159 s on 16 vCPUs (AMD EPYC)."]}